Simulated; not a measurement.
{"formula": "MgWO4", "space_group": "P2/c", "property": "how the gap and the moments change with volume and pressure", "method": {"name": "a calculation under pressure, starting from the crystal as relaxed in vdW-DF3-opt2", "program": "VASP 6.6.1", "run_in": "vdW-DF3-opt2", "as_run": ["VASP calculated the response to pressure, in vdW-DF3-opt2."], "in_general": "The crystal is held at 2% less and more volume, or 1% if its gap is narrow, with its shape and atoms relaxed, in the ground state's own method and magnetic order. The gap is that method's own, and not a hybrid's. No slope counts where the two sides differ widely, as when another band edge or spin state takes over. Our DFT code or VASP gives each cell's forces, stress, moments and levels. Our DFT code relaxes the atoms, and our own scripts do so for VASP, whose stress they correct for its cutoff. They also choose the cells and take differences."}, "structure": {"cell": {"a": 4.694, "b": 5.702, "c": 4.941, "beta": 90.5}, "sites": [["Mg", "2e", 0, 0.171, 0.25], ["W", "2f", 0.5, 0.6816, 0.25], ["O", "4g", 0.2422, 0.1223, 0.5994], ["O", "4g", 0.2833, 0.3929, 0.0645]], "relaxed_in": "vdW-DF3-opt2", "starting_structure": "a measured one from the Crystallography Open Database"}, "values": {"gap's_slope_with_the_logarithm_of_the_volume_in_eV": -0.93, "gap's_slope_with_pressure_in_meV_per_GPa": 6.5, "least_direct_gap's_slope_with_the_logarithm_of_the_volume_in_eV": -1.14, "growth_of_the_moments_for_1%_more_volume_in_%": null, "bulk_modulus_under_hydrostatic_pressure_in_GPa": 142}, "notes_on_the_results": {"notes": ["VASP calculated the response to pressure, in vdW-DF3-opt2.", "Under pressure: with 2% less and more volume (steps of 0.02 in ln V), and the shape and atoms relaxed, the pressure changes by +2.99 and −2.71 GPa, which is a bulk modulus of 142 GPa. Each 1% of volume changes a by 0.37%, b by 0.37% and c by 0.26%.", "The vdW-DF3-opt2 gap changes by +18 meV when squeezed and by −19 meV when stretched, so dE/d ln V is −0.93 eV and dE/dP is 6.5 meV per GPa.", "The least direct gap changes by +23 meV when squeezed and by −23 meV when stretched, so its dE/d ln V is −1.14 eV and its dE/dP is 8.0 meV per GPa."]}, "run_times": {"this_calculation": ["The learned potential PET-OMat, finite-difference Hessian to precondition DFT's relaxation, 7 runs (12 atoms): 11 to 12 s each on 4 vCPUs (AMD EPYC), summing to 82 s.", "VASP, vdW-DF3-opt2 relaxation in a fixed cell, 7 runs (12 atoms, 300 k-points): from 4.7 min (2 steps) to 7.2 min (3 steps) on 16 vCPUs, summing to 41 min.", "VASP, vdW-DF3-opt2 single point with band energies, 3 runs (12 atoms, 72 k-points): from 1.8 min (bands at 97 k-points) to 3.0 min (bands at 76 k-points) on 16 vCPUs, summing to 6.6 min.", "Together these used 13 vCPU-hours."]}}